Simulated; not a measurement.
{"material": "VRh₃ on ZnSe(110)", "family": "metallic compounds on III–V and II–VI semiconductors", "design": {"semiconductor": "ZnSe", "face": "(110)", "contact": "VRh3"}, "name": "VRh₃ on ZnSe(110)", "semiconductor": "ZnSe", "semiconductor_face": "(110)", "contact": "VRh3", "contact_structure": "relaxed from COD 1523066", "contact_space_group": "Pm-3m", "spin": "none, so any magnetic order is left out", "terminating_element": null, "segregated_element": null, "method": "Periodic cells of alternating semiconductor and contact, each with two interfaces and its own orientation of the contact, which takes the strain. The learned potential PET-MAD chose each cell's endings and arrangement. Our DFT code then relaxed all but the semiconductor's middle in r²SCAN (PAW, 480 eV). A barrier joins r²SCAN's Fermi level to the bulk's HSE06 band edges through the electrostatic potential in that middle, with spin–orbit coupling in the valence edge. It and the interface energy are means of the cell's two interfaces. The interface energy is against the bulk semiconductor and the strained contact, whose strain energy is the learned potential's, at the chemical potentials given, which are in the middle of any range that is left free, and against the pure element for any added atoms. That with no reservoir has each cell at the potentials that favour it least, of those that the two crystals allow. A relaxation has settled once its forces are under 0.12 eV/Å and the next step promises under 0.03 eV, or once they are under 0.35 eV/Å and two steps have gained under 0.03 eV.", "check_against_measurements": {"summary": "This method failed its comparison with measurements on such contacts. Against 47 published barriers of cleanly laid contacts on III–V crystals, nearly all pure metals and two on an antimony-covered face, it was 0.30 eV off (root mean square), and 0.19 eV too low on average. The difference between two contacts on one crystal was 0.22 eV off, which is worse than the 0.17 eV of predicting none, though the difference between two semiconductors under one metal did beat that. These compounds, the ordered alloys and interface energies are unchecked. So these values are this method's, and aren't known to be a real contact's.", "properties": {}}, "notes": ["every interface is clean and at 0 K; the search lets the outer 3 to 4 Å of each crystal mix, which for a reactive metal can take up most or all of the contact, as that may be only 11 Å thick", "the search is short and can miss the lowest arrangement, and the barriers have no image lowering or band bending", "the k-mesh is shifted to leave out the zone's centre, so states at a band's very edge aren't sampled; a negative barrier means that the Fermi level lies in the band, and its size is rough", "VASP supplied the band edges' small steps from the k-mesh to the true extrema, and the spin–orbit shift", "the comparison with measurements above has no II–VI crystal; in a separate one, electron barriers on ZnS, ZnTe and CdTe were nearly 0.4 eV too low"], "caution": "Some of these results are doubtful; see the notes after them.", "electron_barrier_eV": 0.92, "hole_barrier_eV": 1.37, "hse06_band_gap_eV": 2.29, "interface_energy_J_per_m2": 0.97, "interface_energy_with_no_reservoir_J_per_m2": 1.45, "values_are": "means over the cells", "cells_without_a_result": 0, "barrier_standard_error_eV": 0.35, "barrier_standard_error_is": "from the difference between a cell's two interfaces", "chemical_potentials_against_the_elements_eV": {"Zn": -0.85, "Se": -0.85, "V": -0.83, "Rh": -0.28}, "cells": [{"contact_face": "(100)", "contact_strains_percent": [6.2, 0.1], "area_angstrom2": 90.8, "formula": "Rh66Se57V18Zn53", "electron_barrier_eV": 1.08, "hole_barrier_eV": 1.21, "interface_energy_J_per_m2": 0.88, "rough_electron_barriers_at_the_semiconductors_upper_and_lower_faces_from_the_field_in_its_middle_eV": [1.56, 0.6], "depth_of_the_deepest_atom_whose_bonding_differs_from_the_bulks_angstrom": 3.9, "k_mesh": [4, 2, 1], "largest_force_eV_per_angstrom": 0.053, "relaxation_settled": true, "thickest_mixed_layer_angstrom": 0.0, "contact_atoms": 84, "contact_atoms_over_3.6_angstrom_from_the_semiconductors": 47, "structure_from_the_learned_potential": {"lattice_angstrom": [[8.015, 0.0, 0.0], [0.0, 11.334, 0.0], [2.197, 4.171, 40.768]], "species": ["Rh", "Rh", "Rh", "Rh", "V", "V", "Rh", "Rh", "V", "V", "V", "V", "Rh", "Rh", "Rh", "Rh", "Rh", "Rh", "Rh", "Rh", "Rh", "Rh", "Rh", "Rh", "Se", "Se", "Se", "Zn", "Se", "Se", "Zn", "Zn", "Se", "Zn", "Se", "Se", "Se", "Zn", "Zn", "Zn", "Se", "Se", "Zn", "Zn", "Se", "Se", "Zn", "Zn", "Zn", "Zn", "Zn", "Zn", "Se", "Se", "Se", "Se", "Se", "Se", "Se", "Se", "Zn", "Zn", "Zn", "Zn", "Se", "Se", "Se", "Se", "Zn", "Zn", "Zn", "Zn", "Se", "Se", "Se", "Se", "Zn", "Zn", "Zn", "Zn", "Se", "Se", "Se", "Se", "Zn", "Zn", "Zn", "Zn", "Se", "Se", "Se", "Se", "Zn", "Zn", "Zn", "Zn", "Se", "Se", "Se", "Se", "Zn", "Zn", "Zn", "Zn", "Se", "Se", "Se", "Se", "Zn", "Zn", "Zn", "Zn", "Se", "Se", "Se", "Zn", "Se", "Zn", "Zn", "Zn", "Zn", "Zn", "Se", "Zn", "Se", "Se", "Se", "Zn", "Zn", "Zn", "Se", "Se", "Se", "Se", "Rh", "Rh", "Rh", "Rh", "Rh", "Rh", "Rh", "Rh", "Rh", "Rh", "Rh", "Rh", "V", "V", "V", "V", "V", "V", "Rh", "Rh", "Rh", "Rh", "Rh", "Rh", "Rh", "Rh", "Rh", "Rh", "Rh", "Rh", "Rh", "Rh", "Rh", "Rh", "Rh", "Rh", "V", "V", "V", "V", "V", "V", "Rh", "Rh", "Rh", "Rh", "Rh", "Rh", "Rh", "Rh", "Rh", "Rh", "Rh", "Rh", "Rh", "Rh", "Rh", "Rh", "Rh", "Rh"], "cartesian_positions_angstrom": [[5.748, 5.018, -17.941], [1.842, 5.104, -17.927], [5.848, 9.048, -17.881], [1.777, 8.935, -17.872], [3.727, 7.024, -17.89], [7.917, 7.038, -17.882], [1.812, 1.311, -17.822], [5.806, 1.318, -17.828], [7.811, 3.208, -17.857], [3.837, 10.812, -17.81], [3.809, 3.232, -17.78], [7.812, 10.808, -17.758], [7.788, 5.12, -16.25], [5.82, 7.016, -16.274], [3.822, 5.181, -16.149], [1.79, 6.961, -16.12], [3.817, 8.885, -16.109], [1.82, 3.261, -16.061], [7.821, 8.873, -16.033], [5.787, 3.251, -16.014], [7.822, 1.385, -16.01], [3.814, 1.341, -15.987], [1.805, 10.771, -15.974], [5.838, 10.795, -15.94], [5.921, 5.28, -14.61], [5.766, 8.713, -14.545], [1.907, 8.701, -14.492], [1.467, 5.127, -14.375], [1.829, 1.426, -14.356], [5.861, 1.441, -14.308], [3.692, 3.527, -14.321], [7.857, 10.796, -14.223], [0.144, 4.213, -12.181], [6.161, 2.755, -11.999], [3.956, 10.27, -12.04], [4.029, 3.981, -11.966], [7.936, 10.065, -11.927], [2.05, 8.867, -11.863], [5.833, 8.825, -11.857], [1.97, 2.72, -11.744], [6.01, 7.067, -10.172], [1.996, 7.11, -10.162], [0.024, 5.634, -10.155], [3.992, 5.693, -10.074], [6.032, 1.448, -9.951], [1.993, 1.335, -9.835], [4.044, 11.324, -9.909], [7.975, 11.364, -9.854], [6.006, 8.42, -8.051], [2.018, 8.449, -8.04], [6.02, 2.89, -7.971], [1.988, 2.896, -7.952], [8.01, 4.318, -8.066], [4.002, 4.294, -8.053], [8.007, 9.838, -7.982], [4.025, 9.86, -7.978], [6.011, 7.084, -6.011], [6.011, 1.417, -6.011], [2.004, 7.084, -6.011], [2.004, 1.417, -6.011], [0.0, 0.0, -6.011], [0.0, 5.667, -6.011], [4.007, 0.0, -6.011], [4.007, 5.667, -6.011], [0.0, 9.918, -4.007], [0.0, 4.25, -4.007], [4.007, 9.918, -4.007], [4.007, 4.25, -4.007], [2.004, 2.834, -4.007], [2.004, 8.501, -4.007], [6.011, 2.834, -4.007], [6.011, 8.501, -4.007], [2.004, 1.417, -2.004], [2.004, 7.084, -2.004], [6.011, 1.417, -2.004], [6.011, 7.084, -2.004], [4.007, 5.667, -2.004], [4.007, 0.0, -2.004], [0.0, 5.667, -2.004], [0.0, 0.0, -2.004], [4.007, 4.25, 0.0], [4.007, 9.918, 0.0], [0.0, 4.25, 0.0], [0.0, 9.918, 0.0], [6.011, 8.501, 0.0], [6.011, 2.834, 0.0], [2.004, 8.501, 0.0], [2.004, 2.834, 0.0], [6.011, 7.084, 2.004], [6.011, 1.417, 2.004], [2.004, 7.084, 2.004], [2.004, 1.417, 2.004], [0.0, 0.0, 2.004], [0.0, 5.667, 2.004], [4.007, 0.0, 2.004], [4.007, 5.667, 2.004], [0.0, 9.918, 4.007], [0.0, 4.25, 4.007], [4.007, 9.918, 4.007], [4.007, 4.25, 4.007], [2.004, 2.834, 4.007], [2.004, 8.501, 4.007], [6.011, 2.834, 4.007], [6.011, 8.501, 4.007], [2.004, 1.417, 6.011], [2.004, 7.084, 6.011], [6.011, 1.417, 6.011], [6.011, 7.084, 6.011], [4.007, 5.667, 6.011], [4.007, 0.0, 6.011], [0.0, 5.667, 6.011], [0.0, 0.0, 6.011], [0.013, 4.15, 7.972], [4.0, 4.116, 7.996], [0.01, 9.922, 7.984], [5.87, 8.74, 7.855], [3.988, 10.157, 8.114], [2.149, 8.627, 7.927], [1.993, 2.698, 8.126], [6.03, 2.709, 8.141], [0.147, 5.893, 9.595], [3.879, 5.874, 9.608], [6.015, 7.055, 9.659], [0.011, 11.28, 9.952], [2.016, 7.297, 9.933], [6.105, 1.506, 10.34], [1.91, 1.518, 10.339], [4.006, 1.617, 11.917], [5.997, 7.521, 11.946], [-0.004, 1.934, 11.954], [0.05, 9.487, 12.086], [3.941, 9.436, 12.136], [3.944, 5.34, 12.176], [0.05, 5.327, 12.184], [7.998, 7.413, 13.656], [4.012, 7.408, 13.675], [6.007, 5.492, 13.692], [6.0, 9.34, 13.723], [2.0, 9.303, 13.728], [1.999, 5.504, 13.763], [4.008, 3.553, 13.768], [8.01, 11.218, 13.781], [4.002, 11.206, 13.805], [1.995, 1.728, 13.82], [6.012, 1.726, 13.823], [8.009, 3.598, 13.862], [6.013, 7.401, 15.429], [1.991, 7.419, 15.464], [1.987, 11.198, 15.466], [2.04, 3.584, 15.483], [6.022, 11.232, 15.486], [5.973, 3.582, 15.48], [8.0, 9.265, 15.533], [4.028, 5.528, 15.528], [4.002, 9.26, 15.541], [7.983, 5.599, 15.542], [3.996, 1.732, 15.596], [-0.001, 1.705, 15.593], [3.995, 3.645, 17.404], [4.004, 11.162, 17.431], [4.0, 7.397, 17.376], [8.015, 3.643, 17.383], [8.004, 11.16, 17.42], [8.01, 7.424, 17.405], [1.999, 5.527, 17.381], [2.0, 1.73, 17.416], [1.997, 9.291, 17.4], [6.006, 5.525, 17.405], [6.007, 1.741, 17.401], [6.003, 9.284, 17.417], [2.003, 3.644, 19.194], [1.971, 11.174, 19.22], [2.011, 7.396, 19.208], [6.007, 3.641, 19.224], [6.045, 11.18, 19.213], [5.998, 7.394, 19.192], [3.993, 5.515, 19.219], [4.015, 1.761, 19.22], [3.98, 9.261, 19.223], [8.017, 5.512, 19.198], [7.998, 1.734, 19.222], [8.02, 9.303, 19.237], [4.023, 3.638, 21.06], [3.997, 11.196, 21.019], [3.98, 7.373, 21.054], [7.99, 3.652, 21.002], [8.009, 11.206, 21.09], [8.027, 7.365, 21.008], [2.001, 5.486, 21.056], [2.001, 1.772, 21.02], [1.992, 9.29, 21.06], [6.008, 5.527, 21.049], [6.01, 1.754, 21.054], [6.003, 9.272, 21.006]]}, "structure_relaxed_in_r2scan": {"lattice_angstrom": [[8.015, 0.0, 0.0], [0.0, 11.334, 0.0], [2.195, 4.167, 40.742]], "species": ["Rh", "Rh", "Rh", "Rh", "V", "V", "Rh", "Rh", "V", "V", "V", "V", "Rh", "Rh", "Rh", "Rh", "Rh", "Rh", "Rh", "Rh", "Rh", "Rh", "Rh", "Rh", "Se", "Se", "Se", "Zn", "Se", "Se", "Zn", "Zn", "Se", "Zn", "Se", "Se", "Se", "Zn", "Zn", "Zn", "Se", "Se", "Zn", "Zn", "Se", "Se", "Zn", "Zn", "Zn", "Zn", "Zn", "Zn", "Se", "Se", "Se", "Se", "Se", "Se", "Se", "Se", "Zn", "Zn", "Zn", "Zn", "Se", "Se", "Se", "Se", "Zn", "Zn", "Zn", "Zn", "Se", "Se", "Se", "Se", "Zn", "Zn", "Zn", "Zn", "Se", "Se", "Se", "Se", "Zn", "Zn", "Zn", "Zn", "Se", "Se", "Se", "Se", "Zn", "Zn", "Zn", "Zn", "Se", "Se", "Se", "Se", "Zn", "Zn", "Zn", "Zn", "Se", "Se", "Se", "Se", "Zn", "Zn", "Zn", "Zn", "Se", "Se", "Se", "Zn", "Se", "Zn", "Zn", "Zn", "Zn", "Zn", "Se", "Zn", "Se", "Se", "Se", "Zn", "Zn", "Zn", "Se", "Se", "Se", "Se", "Rh", "Rh", "Rh", "Rh", "Rh", "Rh", "Rh", "Rh", "Rh", "Rh", "Rh", "Rh", "V", "V", "V", "V", "V", "V", "Rh", "Rh", "Rh", "Rh", "Rh", "Rh", "Rh", "Rh", "Rh", "Rh", "Rh", "Rh", "Rh", "Rh", "Rh", "Rh", "Rh", "Rh", "V", "V", "V", "V", "V", "V", "Rh", "Rh", "Rh", "Rh", "Rh", "Rh", "Rh", "Rh", "Rh", "Rh", "Rh", "Rh", "Rh", "Rh", "Rh", "Rh", "Rh", "Rh"], "cartesian_positions_angstrom": [[5.771, 5.06, -17.932], [1.819, 5.096, -17.903], [5.826, 9.019, -17.868], [1.8, 8.954, -17.864], [3.77, 7.045, -17.863], [7.877, 7.002, -17.852], [1.808, 1.311, -17.827], [5.817, 1.319, -17.814], [7.829, 3.246, -17.831], [3.828, 10.795, -17.816], [3.806, 3.25, -17.778], [7.809, 10.814, -17.77], [7.786, 5.141, -16.205], [5.818, 7.018, -16.226], [3.82, 5.186, -16.164], [1.797, 6.979, -16.126], [3.812, 8.881, -16.097], [1.816, 3.246, -16.046], [7.823, 8.871, -16.064], [5.789, 3.263, -16.026], [7.825, 1.393, -16.016], [3.809, 1.359, -16.02], [1.793, 10.782, -15.952], [5.851, 10.802, -15.935], [5.927, 5.269, -14.581], [5.772, 8.743, -14.545], [1.905, 8.702, -14.505], [1.489, 5.137, -14.383], [1.835, 1.439, -14.362], [5.844, 1.46, -14.339], [3.708, 3.549, -14.325], [7.844, 10.78, -14.247], [0.153, 4.198, -12.169], [6.168, 2.737, -12.016], [3.953, 10.283, -12.034], [4.026, 3.951, -11.939], [7.928, 10.08, -11.921], [2.043, 8.874, -11.884], [5.828, 8.824, -11.882], [1.962, 2.681, -11.753], [6.01, 7.068, -10.181], [2.002, 7.112, -10.168], [0.027, 5.628, -10.171], [3.994, 5.687, -10.099], [6.032, 1.445, -9.943], [1.995, 1.327, -9.816], [4.049, 11.318, -9.905], [7.972, 11.363, -9.846], [6.008, 8.412, -8.062], [2.02, 8.446, -8.049], [6.017, 2.895, -7.976], [1.986, 2.904, -7.954], [8.01, 4.323, -8.064], [4.0, 4.302, -8.053], [8.007, 9.832, -7.976], [4.029, 9.855, -7.974], [6.011, 7.084, -6.011], [6.011, 1.417, -6.011], [2.004, 7.084, -6.011], [2.004, 1.417, -6.011], [0.0, 0.0, -6.011], [0.0, 5.667, -6.011], [4.007, 0.0, -6.011], [4.007, 5.667, -6.011], [0.0, 9.918, -4.007], [0.0, 4.25, -4.007], [4.007, 9.918, -4.007], [4.007, 4.25, -4.007], [2.004, 2.834, -4.007], [2.004, 8.501, -4.007], [6.011, 2.834, -4.007], [6.011, 8.501, -4.007], [2.004, 1.417, -2.004], [2.004, 7.084, -2.004], [6.011, 1.417, -2.004], [6.011, 7.084, -2.004], [4.007, 5.667, -2.004], [4.007, 0.0, -2.004], [0.0, 5.667, -2.004], [0.0, 0.0, -2.004], [4.007, 4.25, 0.0], [4.007, 9.918, 0.0], [0.0, 4.25, 0.0], [0.0, 9.918, 0.0], [6.011, 8.501, 0.0], [6.011, 2.834, 0.0], [2.004, 8.501, 0.0], [2.004, 2.834, 0.0], [6.011, 7.084, 2.004], [6.011, 1.417, 2.004], [2.004, 7.084, 2.004], [2.004, 1.417, 2.004], [0.0, 0.0, 2.004], [0.0, 5.667, 2.004], [4.007, 0.0, 2.004], [4.007, 5.667, 2.004], [0.0, 9.918, 4.007], [0.0, 4.25, 4.007], [4.007, 9.918, 4.007], [4.007, 4.25, 4.007], [2.004, 2.834, 4.007], [2.004, 8.501, 4.007], [6.011, 2.834, 4.007], [6.011, 8.501, 4.007], [2.004, 1.417, 6.011], [2.004, 7.084, 6.011], [6.011, 1.417, 6.011], [6.011, 7.084, 6.011], [4.007, 5.667, 6.011], [4.007, 0.0, 6.011], [0.0, 5.667, 6.011], [0.0, 0.0, 6.011], [0.013, 4.159, 7.975], [3.998, 4.127, 7.998], [0.015, 9.91, 7.971], [5.87, 8.737, 7.859], [3.99, 10.151, 8.104], [2.158, 8.618, 7.934], [1.991, 2.711, 8.124], [6.029, 2.724, 8.144], [0.144, 5.894, 9.614], [3.876, 5.868, 9.634], [6.01, 7.061, 9.671], [0.007, 11.253, 9.942], [2.016, 7.301, 9.94], [6.096, 1.492, 10.329], [1.921, 1.503, 10.321], [3.998, 1.593, 11.889], [5.999, 7.512, 11.974], [0.003, 1.924, 11.934], [0.061, 9.517, 12.114], [3.934, 9.448, 12.159], [3.947, 5.341, 12.194], [0.051, 5.341, 12.2], [7.992, 7.417, 13.655], [4.018, 7.41, 13.67], [6.004, 5.484, 13.733], [6.003, 9.353, 13.744], [1.998, 9.324, 13.751], [2.002, 5.492, 13.766], [4.001, 3.555, 13.78], [8.015, 11.234, 13.802], [3.997, 11.215, 13.812], [1.996, 1.734, 13.815], [6.008, 1.734, 13.793], [8.012, 3.592, 13.842], [6.013, 7.408, 15.436], [1.996, 7.412, 15.47], [1.997, 11.204, 15.438], [2.019, 3.592, 15.447], [6.009, 11.243, 15.451], [5.99, 3.564, 15.451], [8.003, 9.271, 15.533], [4.009, 5.535, 15.534], [4.002, 9.257, 15.539], [8.002, 5.588, 15.537], [4.008, 1.737, 15.6], [-0.013, 1.727, 15.601], [3.999, 3.648, 17.397], [4.003, 11.161, 17.41], [3.996, 7.404, 17.372], [8.01, 3.652, 17.387], [8.006, 11.16, 17.42], [8.013, 7.422, 17.377], [1.998, 5.528, 17.386], [1.999, 1.736, 17.396], [1.998, 9.289, 17.393], [6.005, 5.526, 17.38], [6.004, 1.741, 17.414], [6.003, 9.285, 17.392], [2.001, 3.629, 19.194], [1.99, 11.197, 19.202], [1.999, 7.395, 19.203], [6.007, 3.656, 19.202], [6.017, 11.169, 19.199], [6.006, 7.395, 19.196], [4.009, 5.52, 19.212], [3.993, 1.748, 19.214], [3.999, 9.277, 19.221], [8.003, 5.528, 19.201], [8.018, 1.749, 19.21], [8.009, 9.283, 19.226], [4.011, 3.635, 21.043], [3.996, 11.198, 21.045], [3.996, 7.378, 21.043], [8.001, 3.653, 21.02], [8.007, 11.205, 21.057], [8.015, 7.373, 21.028], [1.998, 5.501, 21.049], [1.994, 1.766, 21.049], [1.994, 9.284, 21.031], [6.008, 5.514, 21.056], [6.011, 1.761, 21.036], [5.999, 9.28, 21.017]]}}, {"contact_face": "(100)", "contact_strains_percent": [6.2, 0.1], "area_angstrom2": 90.8, "formula": "Rh84Se55V24Zn56", "electron_barrier_eV": 0.76, "hole_barrier_eV": 1.53, "interface_energy_J_per_m2": 1.07, "rough_electron_barriers_at_the_semiconductors_upper_and_lower_faces_from_the_field_in_its_middle_eV": [1.26, 0.26], "depth_of_the_deepest_atom_whose_bonding_differs_from_the_bulks_angstrom": 3.9, "k_mesh": [6, 2, 1], "largest_force_eV_per_angstrom": 0.098, "relaxation_settled": true, "thickest_mixed_layer_angstrom": 0.0, "contact_atoms": 108, "contact_atoms_over_3.6_angstrom_from_the_semiconductors": 68, "structure_from_the_learned_potential": {"lattice_angstrom": [[0.0, 5.667, 0.0], [-16.029, 0.0, 0.0], [-6.334, -0.043, 44.393]], "species": ["Rh", "Rh", "Rh", "Rh", "Rh", "Rh", "V", "V", "V", "V", "V", "V", "Rh", "Rh", "Rh", "Rh", "Rh", "Rh", "Rh", "Rh", "Rh", "Rh", "Rh", "Rh", "Se", "Se", "Zn", "Zn", "Se", "Se", "Zn", "Zn", "Zn", "Se", "Se", "Zn", "Zn", "Se", "Se", "Zn", "Se", "Se", "Se", "Se", "Zn", "Zn", "Zn", "Zn", "Zn", "Zn", "Zn", "Zn", "Se", "Se", "Se", "Se", "Se", "Se", "Se", "Se", "Zn", "Zn", "Zn", "Zn", "Se", "Se", "Se", "Se", "Zn", "Zn", "Zn", "Zn", "Se", "Se", "Se", "Se", "Zn", "Zn", "Zn", "Zn", "Se", "Se", "Se", "Se", "Zn", "Zn", "Zn", "Zn", "Se", "Se", "Se", "Se", "Zn", "Zn", "Zn", "Zn", "Se", "Se", "Se", "Se", "Zn", "Zn", "Zn", "Zn", "Se", "Se", "Se", "Se", "Zn", "Zn", "Zn", "Zn", "Se", "Se", "Se", "Se", "Zn", "Zn", "Zn", "Zn", "Zn", "Zn", "Se", "Zn", "Se", "Se", "Se", "Zn", "Zn", "Zn", "Zn", "Zn", "Se", "Se", "Se", "Rh", "Rh", "Rh", "Rh", "Rh", "Rh", "Rh", "Rh", "Rh", "Rh", "Rh", "Rh", "V", "V", "V", "V", "V", "V", "Rh", "Rh", "Rh", "Rh", "Rh", "Rh", "Rh", "Rh", "Rh", "Rh", "Rh", "Rh", "Rh", "Rh", "Rh", "Rh", "Rh", "Rh", "V", "V", "V", "V", "V", "V", "Rh", "Rh", "Rh", "Rh", "Rh", "Rh", "Rh", "Rh", "Rh", "Rh", "Rh", "Rh", "Rh", "Rh", "Rh", "Rh", "Rh", "Rh", "V", "V", "V", "V", "V", "V", "Rh", "Rh", "Rh", "Rh", "Rh", "Rh", "Rh", "Rh", "Rh", "Rh", "Rh", "Rh", "Rh", "Rh", "Rh", "Rh", "Rh", "Rh"], "cartesian_positions_angstrom": [[-2.006, 2.043, -17.885], [-4.703, 4.668, -17.815], [-15.338, 4.667, -17.814], [-7.335, 2.037, -17.809], [-12.705, 2.035, -17.807], [-10.021, 4.595, -17.782], [-10.019, 2.052, -17.774], [-4.676, 2.076, -17.779], [-15.364, 2.073, -17.777], [-12.726, 4.613, -17.73], [-7.312, 4.613, -17.731], [-2.003, 4.626, -17.739], [-0.681, 0.511, -16.181], [-3.334, 0.512, -16.182], [-3.336, 3.324, -16.02], [-0.677, 3.325, -16.019], [-11.359, 0.486, -16.144], [-8.684, 0.487, -16.15], [-14.045, 0.527, -16.063], [-5.998, 0.527, -16.065], [-5.996, 3.363, -15.937], [-14.046, 3.361, -15.937], [-11.365, 3.294, -15.907], [-8.677, 3.294, -15.908], [-2.008, 1.822, -14.488], [-10.017, 4.879, -14.486], [-4.528, 4.885, -14.376], [-15.515, 4.885, -14.375], [-12.934, 1.912, -14.284], [-7.095, 1.915, -14.278], [-12.786, 4.888, -14.262], [-7.258, 4.892, -14.263], [-2.004, 2.773, -12.132], [-4.028, 4.168, -12.082], [-16.007, 4.166, -12.082], [-13.979, 2.801, -11.949], [-6.056, 2.797, -11.959], [-12.123, 4.367, -11.921], [-7.911, 4.368, -11.92], [-10.016, 3.25, -11.651], [-2.005, 1.368, -10.126], [-10.018, 1.463, -10.029], [-14.085, 1.394, -10.004], [-5.952, 1.398, -10.006], [-0.024, 5.593, -10.058], [-3.986, 5.593, -10.058], [-12.058, 5.761, -9.91], [-7.974, 5.762, -9.909], [-2.003, 2.772, -8.049], [-14.054, 2.843, -7.99], [-5.98, 2.843, -7.99], [-10.017, 2.851, -7.969], [-0.03, 4.236, -8.032], [-3.978, 4.237, -8.033], [-12.03, 4.249, -8.01], [-8.007, 4.249, -8.01], [-14.025, 1.417, -6.011], [-10.018, 1.417, -6.011], [-6.011, 1.417, -6.011], [-2.004, 1.417, -6.011], [-12.022, 0.0, -6.011], [-8.014, 0.0, -6.011], [-4.007, 0.0, -6.011], [0.0, 0.0, -6.011], [-12.022, 4.25, -4.007], [-8.014, 4.25, -4.007], [-4.007, 4.25, -4.007], [0.0, 4.25, -4.007], [-10.018, 2.834, -4.007], [-6.011, 2.834, -4.007], [-2.004, 2.834, -4.007], [-14.025, 2.834, -4.007], [-10.018, 1.417, -2.004], [-6.011, 1.417, -2.004], [-2.004, 1.417, -2.004], [-14.025, 1.417, -2.004], [-8.014, 0.0, -2.004], [-4.007, 0.0, -2.004], [0.0, 0.0, -2.004], [-12.022, 0.0, -2.004], [-8.014, 4.25, 0.0], [-4.007, 4.25, 0.0], [0.0, 4.25, 0.0], [-12.022, 4.25, 0.0], [-6.011, 2.834, 0.0], [-2.004, 2.834, 0.0], [-14.025, 2.834, 0.0], [-10.018, 2.834, 0.0], [-6.011, 1.417, 2.004], [-2.004, 1.417, 2.004], [-14.025, 1.417, 2.004], [-10.018, 1.417, 2.004], [-4.007, 0.0, 2.004], [0.0, 0.0, 2.004], [-12.022, 0.0, 2.004], [-8.014, 0.0, 2.004], [-4.007, 4.25, 4.007], [0.0, 4.25, 4.007], [-12.022, 4.25, 4.007], [-8.014, 4.25, 4.007], [-2.004, 2.834, 4.007], [-14.025, 2.834, 4.007], [-10.018, 2.834, 4.007], [-6.011, 2.834, 4.007], [-2.004, 1.417, 6.011], [-14.025, 1.417, 6.011], [-10.018, 1.417, 6.011], [-6.011, 1.417, 6.011], [0.0, 0.0, 6.011], [-12.022, 0.0, 6.011], [-8.014, 0.0, 6.011], [-4.007, 0.0, 6.011], [-4.022, 4.199, 7.966], [-11.997, 4.208, 8.01], [-8.034, 4.442, 8.106], [-16.011, 4.23, 8.056], [-9.864, 2.942, 7.932], [-6.19, 2.952, 7.952], [-1.992, 2.86, 7.978], [-14.004, 2.808, 8.024], [-4.111, 0.342, 9.488], [-11.793, 5.722, 9.859], [-6.149, 1.43, 9.873], [-0.044, 5.635, 10.035], [-13.985, 1.272, 9.979], [-2.022, 1.436, 10.001], [-9.942, 1.601, 10.062], [-5.606, 1.962, 12.122], [-8.35, 1.854, 12.127], [-11.072, 2.016, 12.166], [-2.866, 1.982, 12.243], [-13.801, 2.037, 12.252], [-11.093, 4.699, 12.305], [-5.646, 4.654, 12.315], [-0.295, 4.617, 12.37], [-4.317, 0.455, 13.818], [-7.014, 0.438, 13.82], [-12.364, 3.311, 13.962], [-4.316, 3.286, 13.949], [-7.017, 3.274, 13.94], [-12.36, 0.49, 13.834], [-9.675, 0.446, 13.847], [-9.664, 3.288, 13.999], [-1.656, 0.435, 13.896], [-15.024, 3.303, 14.062], [-1.655, 3.293, 14.062], [-15.018, 0.46, 13.903], [-5.665, 1.757, 15.546], [-11.017, 1.771, 15.568], [-0.325, 1.752, 15.61], [-2.99, 4.857, 15.654], [-13.691, 4.871, 15.665], [-8.331, 4.858, 15.648], [-8.338, 1.774, 15.68], [-3.005, 1.773, 15.704], [-5.666, 4.794, 15.684], [-13.663, 1.791, 15.715], [-11.031, 4.812, 15.704], [-0.324, 4.828, 15.766], [-12.342, 0.472, 17.624], [-9.679, 3.301, 17.431], [-1.667, 0.473, 17.635], [-15.018, 3.305, 17.456], [-7.004, 0.463, 17.591], [-4.342, 3.293, 17.443], [-15.016, 0.479, 17.635], [-12.342, 3.307, 17.457], [-4.339, 0.462, 17.604], [-1.665, 3.302, 17.453], [-9.674, 0.464, 17.601], [-7.004, 3.3, 17.431], [-13.682, 4.56, 19.307], [-11.006, 2.057, 19.312], [-3.003, 4.556, 19.299], [-0.324, 2.058, 19.318], [-8.338, 4.559, 19.284], [-5.667, 2.052, 19.31], [-13.681, 2.002, 19.338], [-11.002, 4.608, 19.333], [-3.008, 1.995, 19.332], [-0.327, 4.606, 19.34], [-8.339, 1.994, 19.317], [-5.671, 4.606, 19.329], [-12.349, 0.47, 21.046], [-9.674, 3.302, 21.227], [-1.663, 0.466, 21.052], [-15.022, 3.302, 21.237], [-7.006, 0.468, 21.043], [-4.333, 3.302, 21.232], [-15.023, 0.47, 21.054], [-12.348, 3.304, 21.234], [-4.335, 0.471, 21.048], [-1.662, 3.3, 21.232], [-9.676, 0.474, 21.046], [-7.004, 3.301, 21.224], [-13.686, 4.89, 22.963], [-11.008, 1.722, 22.958], [-2.99, 4.888, 22.964], [-0.326, 1.715, 22.982], [-8.337, 4.894, 22.958], [-5.67, 1.722, 22.958], [-13.691, 1.771, 22.951], [-11.014, 4.837, 22.941], [-2.989, 1.77, 22.951], [-0.329, 4.828, 22.962], [-8.338, 1.777, 22.941], [-5.668, 4.834, 22.941], [-12.353, 0.468, 24.824], [-9.682, 3.314, 24.646], [-1.664, 0.458, 24.863], [-15.02, 3.297, 24.678], [-7.002, 0.472, 24.826], [-4.332, 3.306, 24.653], [-15.018, 0.459, 24.862], [-12.353, 3.312, 24.652], [-4.329, 0.468, 24.825], [-1.665, 3.3, 24.679], [-9.679, 0.474, 24.826], [-7.002, 3.318, 24.647]]}, "structure_relaxed_in_r2scan": {"lattice_angstrom": [[0.0, 5.667, 0.0], [-16.029, 0.0, 0.0], [-6.334, -0.046, 44.406]], "species": ["Rh", "Rh", "Rh", "Rh", "Rh", "Rh", "V", "V", "V", "V", "V", "V", "Rh", "Rh", "Rh", "Rh", "Rh", "Rh", "Rh", "Rh", "Rh", "Rh", "Rh", "Rh", "Se", "Se", "Zn", "Zn", "Se", "Se", "Zn", "Zn", "Zn", "Se", "Se", "Zn", "Zn", "Se", "Se", "Zn", "Se", "Se", "Se", "Se", "Zn", "Zn", "Zn", "Zn", "Zn", "Zn", "Zn", "Zn", "Se", "Se", "Se", "Se", "Se", "Se", "Se", "Se", "Zn", "Zn", "Zn", "Zn", "Se", "Se", "Se", "Se", "Zn", "Zn", "Zn", "Zn", "Se", "Se", "Se", "Se", "Zn", "Zn", "Zn", "Zn", "Se", "Se", "Se", "Se", "Zn", "Zn", "Zn", "Zn", "Se", "Se", "Se", "Se", "Zn", "Zn", "Zn", "Zn", "Se", "Se", "Se", "Se", "Zn", "Zn", "Zn", "Zn", "Se", "Se", "Se", "Se", "Zn", "Zn", "Zn", "Zn", "Se", "Se", "Se", "Se", "Zn", "Zn", "Zn", "Zn", "Zn", "Zn", "Se", "Zn", "Se", "Se", "Se", "Zn", "Zn", "Zn", "Zn", "Zn", "Se", "Se", "Se", "Rh", "Rh", "Rh", "Rh", "Rh", "Rh", "Rh", "Rh", "Rh", "Rh", "Rh", "Rh", "V", "V", "V", "V", "V", "V", "Rh", "Rh", "Rh", "Rh", "Rh", "Rh", "Rh", "Rh", "Rh", "Rh", "Rh", "Rh", "Rh", "Rh", "Rh", "Rh", "Rh", "Rh", "V", "V", "V", "V", "V", "V", "Rh", "Rh", "Rh", "Rh", "Rh", "Rh", "Rh", "Rh", "Rh", "Rh", "Rh", "Rh", "Rh", "Rh", "Rh", "Rh", "Rh", "Rh", "V", "V", "V", "V", "V", "V", "Rh", "Rh", "Rh", "Rh", "Rh", "Rh", "Rh", "Rh", "Rh", "Rh", "Rh", "Rh", "Rh", "Rh", "Rh", "Rh", "Rh", "Rh"], "cartesian_positions_angstrom": [[-2.005, 2.011, -17.903], [-4.69, 4.69, -17.794], [-15.349, 4.689, -17.793], [-7.343, 2.018, -17.806], [-12.697, 2.018, -17.805], [-10.02, 4.636, -17.772], [-10.02, 2.037, -17.767], [-4.656, 2.025, -17.752], [-15.383, 2.024, -17.75], [-12.723, 4.636, -17.705], [-7.316, 4.636, -17.706], [-2.005, 4.672, -17.666], [-0.687, 0.533, -16.147], [-3.324, 0.533, -16.147], [-3.324, 3.313, -16.053], [-0.688, 3.313, -16.052], [-11.362, 0.515, -16.101], [-8.678, 0.515, -16.101], [-14.05, 0.538, -16.047], [-5.99, 0.538, -16.049], [-5.98, 3.342, -15.95], [-14.06, 3.341, -15.949], [-11.383, 3.309, -15.907], [-8.657, 3.309, -15.907], [-2.006, 1.885, -14.474], [-10.02, 4.852, -14.514], [-4.486, 4.849, -14.391], [-15.554, 4.849, -14.391], [-12.933, 1.917, -14.291], [-7.107, 1.918, -14.292], [-12.811, 4.851, -14.293], [-7.228, 4.851, -14.293], [-2.004, 2.788, -12.143], [-4.041, 4.163, -12.059], [-15.996, 4.163, -12.058], [-13.973, 2.781, -11.979], [-6.064, 2.78, -11.983], [-12.13, 4.376, -11.92], [-7.906, 4.376, -11.92], [-10.018, 3.281, -11.688], [-2.004, 1.375, -10.114], [-10.018, 1.477, -10.048], [-14.084, 1.402, -9.995], [-5.953, 1.403, -9.996], [-0.023, 5.594, -10.069], [-3.986, 5.594, -10.07], [-12.061, 5.766, -9.926], [-7.974, 5.767, -9.926], [-2.004, 2.772, -8.06], [-14.055, 2.852, -8.0], [-5.981, 2.852, -8.0], [-10.018, 2.848, -7.986], [-0.029, 4.243, -8.025], [-3.979, 4.243, -8.025], [-12.026, 4.256, -8.007], [-8.011, 4.256, -8.008], [-14.025, 1.417, -6.011], [-10.018, 1.417, -6.011], [-6.011, 1.417, -6.011], [-2.004, 1.417, -6.011], [-12.022, 0.0, -6.011], [-8.014, 0.0, -6.011], [-4.007, 0.0, -6.011], [0.0, 0.0, -6.011], [-12.022, 4.25, -4.007], [-8.014, 4.25, -4.007], [-4.007, 4.25, -4.007], [0.0, 4.25, -4.007], [-10.018, 2.834, -4.007], [-6.011, 2.834, -4.007], [-2.004, 2.834, -4.007], [-14.025, 2.834, -4.007], [-10.018, 1.417, -2.004], [-6.011, 1.417, -2.004], [-2.004, 1.417, -2.004], [-14.025, 1.417, -2.004], [-8.014, 0.0, -2.004], [-4.007, 0.0, -2.004], [0.0, 0.0, -2.004], [-12.022, 0.0, -2.004], [-8.014, 4.25, 0.0], [-4.007, 4.25, 0.0], [0.0, 4.25, 0.0], [-12.022, 4.25, 0.0], [-6.011, 2.834, 0.0], [-2.004, 2.834, 0.0], [-14.025, 2.834, 0.0], [-10.018, 2.834, 0.0], [-6.011, 1.417, 2.004], [-2.004, 1.417, 2.004], [-14.025, 1.417, 2.004], [-10.018, 1.417, 2.004], [-4.007, 0.0, 2.004], [0.0, 0.0, 2.004], [-12.022, 0.0, 2.004], [-8.014, 0.0, 2.004], [-4.007, 4.25, 4.007], [0.0, 4.25, 4.007], [-12.022, 4.25, 4.007], [-8.014, 4.25, 4.007], [-2.004, 2.834, 4.007], [-14.025, 2.834, 4.007], [-10.018, 2.834, 4.007], [-6.011, 2.834, 4.007], [-2.004, 1.417, 6.011], [-14.025, 1.417, 6.011], [-10.018, 1.417, 6.011], [-6.011, 1.417, 6.011], [0.0, 0.0, 6.011], [-12.022, 0.0, 6.011], [-8.014, 0.0, 6.011], [-4.007, 0.0, 6.011], [-4.026, 4.195, 7.947], [-11.992, 4.21, 7.989], [-8.032, 4.441, 8.092], [-16.013, 4.232, 8.034], [-9.865, 2.938, 7.957], [-6.188, 2.949, 7.973], [-1.993, 2.866, 7.989], [-14.003, 2.819, 8.034], [-4.109, 0.345, 9.47], [-11.784, 5.736, 9.832], [-6.148, 1.421, 9.862], [-0.041, 5.657, 10.017], [-13.973, 1.278, 9.952], [-2.032, 1.439, 9.988], [-9.935, 1.601, 10.056], [-5.616, 1.941, 12.133], [-8.365, 1.856, 12.182], [-11.076, 1.983, 12.183], [-2.846, 1.95, 12.26], [-13.815, 1.97, 12.268], [-11.084, 4.71, 12.279], [-5.645, 4.665, 12.298], [-0.289, 4.68, 12.335], [-4.319, 0.443, 13.845], [-6.996, 0.43, 13.849], [-12.362, 3.329, 13.948], [-4.321, 3.302, 13.938], [-6.999, 3.292, 13.931], [-12.358, 0.465, 13.868], [-9.694, 0.43, 13.872], [-9.681, 3.314, 13.968], [-1.639, 0.426, 13.92], [-15.032, 3.319, 14.004], [-1.641, 3.316, 14.004], [-15.03, 0.44, 13.93], [-5.663, 1.785, 15.526], [-11.01, 1.798, 15.543], [-0.324, 1.807, 15.523], [-2.973, 4.794, 15.602], [-13.709, 4.803, 15.622], [-8.333, 4.808, 15.617], [-8.345, 1.797, 15.646], [-2.988, 1.802, 15.671], [-5.66, 4.776, 15.684], [-13.68, 1.82, 15.685], [-11.027, 4.788, 15.711], [-0.325, 4.787, 15.773], [-12.344, 0.481, 17.604], [-9.673, 3.294, 17.455], [-1.67, 0.469, 17.616], [-15.015, 3.299, 17.488], [-7.007, 0.464, 17.566], [-4.334, 3.293, 17.462], [-15.011, 0.472, 17.618], [-12.348, 3.305, 17.476], [-4.338, 0.476, 17.586], [-1.668, 3.293, 17.484], [-9.672, 0.47, 17.578], [-7.007, 3.296, 17.447], [-13.685, 4.593, 19.298], [-11.009, 2.017, 19.297], [-3.0, 4.59, 19.29], [-0.328, 2.011, 19.313], [-8.336, 4.588, 19.282], [-5.666, 2.013, 19.29], [-13.684, 1.997, 19.346], [-11.001, 4.617, 19.333], [-3.0, 1.992, 19.342], [-0.328, 4.613, 19.352], [-8.336, 1.984, 19.325], [-5.672, 4.615, 19.327], [-12.351, 0.463, 21.063], [-9.675, 3.302, 21.216], [-1.661, 0.472, 21.075], [-15.021, 3.302, 21.239], [-7.004, 0.468, 21.058], [-4.335, 3.295, 21.225], [-15.021, 0.472, 21.076], [-12.345, 3.298, 21.229], [-4.329, 0.462, 21.062], [-1.662, 3.3, 21.236], [-9.674, 0.473, 21.059], [-7.003, 3.303, 21.216], [-13.682, 4.859, 22.978], [-11.005, 1.753, 22.984], [-2.998, 4.857, 22.978], [-0.326, 1.743, 23.002], [-8.338, 4.849, 22.969], [-5.672, 1.752, 22.983], [-13.688, 1.78, 22.961], [-11.012, 4.828, 22.947], [-2.992, 1.78, 22.961], [-0.326, 4.824, 22.965], [-8.337, 1.786, 22.938], [-5.666, 4.826, 22.947], [-12.352, 0.464, 24.828], [-9.689, 3.304, 24.671], [-1.662, 0.454, 24.866], [-15.024, 3.294, 24.723], [-6.996, 0.47, 24.804], [-4.32, 3.329, 24.692], [-15.019, 0.456, 24.866], [-12.361, 3.332, 24.691], [-4.328, 0.465, 24.829], [-1.657, 3.295, 24.724], [-9.684, 0.472, 24.804], [-6.992, 3.305, 24.671]]}}], "notes_on_the_results": {"notes": ["in cell 1 the two interfaces together are rich in the semiconductor's anions, as the search could choose among a face's endings and add atoms; a real contact with fewer to draw on could have another barrier", "the search could add or remove atoms at the chemical potentials given, as if from a reservoir, and the interface energy includes what that gained; had the two crystals been their only source, with pure elements left over, the same cells would give 1.45 J/m², or less if those elements reacted in turn", "the calculated gap is 0.2 to 0.4 eV narrower than the measured one"]}, "run_times": ["structure search with the learned potential PET-MAD, 5 runs (92 to 219 atoms): 330 to 1,153 s each on 16 vCPUs (AMD EPYC, Intel Xeon).", "r²SCAN relaxation in our DFT code, 2 runs (194 to 219 atoms): 276 to 478 s each on 60 vCPUs (AMD EPYC, Intel Xeon).", "r²SCAN single point in our DFT code (194 atoms): 524 s on 60 vCPUs (Intel Xeon).", "r²SCAN single point in our DFT code (219 atoms): 410 s on 60 vCPUs (AMD EPYC)."]}